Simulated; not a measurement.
{"step": "Mo(NH3)F5* → Mo(NH2)(HF)F4*", "face": "β-Mo₂N(001)", "about": "Part of a network of reactions for the thermal atomic layer deposition of Mo2N on itself. The slab was cut from the crystal at rev-vdW-DF2's lattice (a = 4.244, c = 7.987 Å), and is 10.3 Å thick, with its lowest 67% of atoms held and Mo and N outermost. In rev-vdW-DF2 it had the lowest surface energy of 12 endings with the film's own formula, of 8 low-index faces that aren't polar, each in its smallest cell. In rev-vdW-DF2's tests of this slab with Cl, CO and an adatom, a finer k-mesh than the energies' moved an energy of adsorption by up to 0.03 eV (1.3%), a wider cell (where the site was the same) by 0.01 eV (0.4%), and more held layers by 0.01 eV (0.6%), where the percentages are of those energies' mean size. In rev-vdW-DF2 3.5% of the bulk crystal's phonon modes are imaginary, down to 125i cm⁻¹, so it may distort, though this slab didn't. By that functional's static energies this ending would take up more N wherever the film is stable, so a lone fragment here binds to a face that would probably be partly covered. Vibrations are taken on a rigid slab, so by the reduced mass the stretch of a bond to one of its N, other than H's, can be a quarter or more too low. The film is taken to be this form of the crystal, though it may grow in another, or be amorphous.", "method": "Plane-wave PAW DFT in our DFT code. rev-vdW-DF2 made the structures and vibrations, from starts that learned potentials proposed, and r²SCAN+rVV10, optB88-vdW and RPBE are single points on those structures. optB88-vdW is close kin to rev-vdW-DF2, so their agreement shows little, and RPBE has no dispersion, so it binds large fragments too weakly. A star marks what is adsorbed. Each fragment is alone in its cell on a clean face, where a film that grows is crowded and rough. Energies are electronic, with no zero-point energy unless they say so. The slab is Mo72N36, with its lowest 72 atoms held, in a cell of 1.08 nm² by 27.5 Å, with a dipole correction. Its k-mesh is 2×2 shifted for structures and 3×3 shifted for energies, which are extrapolated from a Gaussian smearing of 0.2 eV. Each energy had a search for lower electronic states. rev-vdW-DF2's also tested for a magnet, and the other methods have spin only where it found one. Wavenumbers are with the slab held still, so by the reduced mass the stretch of a bond to one of its atoms is too low, by up to about half where that atom is much the lighter. Reactants and products are each at their lowest found, and apart, from runs that aren't among those timed here. Atoms count as bonded within 1.22 times the sum of their covalent radii plus 0.1 Å, and hollows of different stacking aren't told apart.", "search": "The learned potential PET-MAD began 36 scans and 80 guesses with the bonds half made, and refined the lowest, which it also tried at 24 other places. Another learned potential climbed from 32 copies of the lowest tops. DFT tried 2 of the lowest paths, and a lower one may exist. Moves between sites and conformers are taken to be faster than the step. One calculator jumped between all these structures, which is the likely cause of any warning on its trajectory's energy.", "known_errors": ["Against 15 barriers of small molecules on Ru, Rh, Ir and NiAl, derived from measurements (three are those of functionals that match molecular beams, one of them RPBE), the mean absolute error was 0.41 eV (46% of the mean size) in rev-vdW-DF2, 0.50 (55%) in r²SCAN+rVV10, 0.35 (39%) in optB88-vdW and 0.16 (18%) in RPBE. On average rev-vdW-DF2 put the 7 from the gas 0.56 eV (77%) too low, the 5 splittings on the surface 0.29 eV (31%) too low and the 3 recombinations 0.28 eV (22%) too high. In rev-vdW-DF2, 29 differences between them of over 0.2 eV (0.87 on average) were 58% off, and 86% had the right sign. So rev-vdW-DF2 missed our pass mark (0.2 eV and 25%, with differences under 50% off and 85% right in sign). RPBE met it. Trends between faces are barely tested. No measured case had a halogen, a precursor or a large ligand, or was on Mo or a silicide.", "In all 26 whole reactions that were checked against tabulated enthalpies (of metal halides, carbonyls and RuO₄), all four methods put the way from the gaseous precursor to the film too far uphill, by a mean 1.6 to 1.9 eV a molecule (47% to 57% of the mean size). Their spread doesn't show this error, and how it's shared among the steps is unknown.", "A random 162 steps were searched again on PET-MAD alone, about three times as hard and from another seed. In rev-vdW-DF2 its top was over 0.1 eV lower (about 14% of a typical barrier) in 24, and that much higher in 11. Only 10 of the lower ones were converged saddles that lead to the products, and those were at most 0.5 eV lower.", "As a test of the program alone, VASP made r²SCAN+rVV10 single points on the same structures for 1099 steps of smaller fragments without spin. Its barriers differed from our DFT code's by a mean 0.004 eV (0.6% of their mean size), and by at most 0.03."], "outcome": "The top is a saddle that was converged on DFT's forces, with a negative curvature along its mode. DFT relaxations from its two sides gave the structures before and after it. Those could stop at 0.05 eV/Å, so either may be a shelf and no true minimum.", "top_above_the_reactants_eV": {"rev-vdW-DF2": 0.66, "r²SCAN+rVV10": 0.41, "optB88-vdW": 0.67, "RPBE": 0.32, "range": "0.35 eV, 68% of their mean size (0.26 eV without RPBE)"}, "rates": {"about": "By transition-state theory, at kT/h over the highest in free energy of the top and the two sides, with no tunnelling, diffusion or count of equivalent paths. Where two fragments meet, a constant is per site, and is to be multiplied by both coverages. The adsorbate's atoms vibrate harmonically on a rigid slab, with imaginary modes and those under 50 cm⁻¹ raised to that, which understates the entropy of what is loosely bound.", "°C": [200, 300, 400], "forward": {"rev-vdW-DF2_zero_point_change_to_the_top_eV": -0.16, "rev-vdW-DF2_prefactor_over_the_top_at_300_°C_per_s": "1.4e+13", "log10_rate_constant_per_s": {"rev-vdW-DF2": [7.7, 8.7, 9.4], "r²SCAN+rVV10": [10.4, 10.9, 11.3], "optB88-vdW": [7.6, 8.6, 9.3], "RPBE": [11.3, 11.7, 11.9], "range": [3.7, 3.1, 2.6], "range_without_RPBE": [2.8, 2.3, 2.0]}}}, "in_rev-vdW-DF2": {"apart": {"Mo(NH3)F5*": "Mo to 4 Mo; F to 1 Mo (×4)"}, "along_the_path": {"before": {"eV_against_the_top_on_the_structures_mesh": -0.64, "parting_N7–H8_Å": 1.02, "forming_F2–H8_Å": 2.28, "bonded": "Mo to 4 Mo; F to 1 Mo (×4)"}, "top": {"eV_against_the_top_on_the_structures_mesh": 0.0, "parting_N7–H8_Å": 1.17, "forming_F2–H8_Å": 1.27, "bonded": "Mo to 4 Mo; F to 1 Mo (×4)"}, "after": {"eV_against_the_top_on_the_structures_mesh": -0.62, "parting_N7–H8_Å": 1.66, "forming_F2–H8_Å": 0.98, "bonded": "Mo to 4 Mo; F to 1 Mo (×4)"}}, "at_the_top": {"bonds_to_the_slab_Å": {"Mo1–Mo(s)": [2.82, 2.85, 2.91, 2.96], "F3–Mo(s)": [2.06], "F4–Mo(s)": [2.07], "F5–Mo(s)": [2.08], "F6–Mo(s)": [2.06]}, "own_bonds_Å": {"Mo1–F3": 2.04, "Mo1–F4": 2.08, "Mo1–F5": 2.07, "Mo1–F6": 2.06, "Mo1–N7": 2.17, "F2–H8": 1.27, "N7–H8": 1.17}, "bader_charge_e": -1.53, "bader_charges_e": {"Mo1": 1.67, "F2": -0.73, "F3": -0.65, "F4": -0.68, "F5": -0.68, "F6": -0.66, "N7": -1.11}, "work_function_eV": {"clean": 4.15, "with_it": 5.05}, "d_band_centre_of_the_bonded_atoms_when_clean_eV": -0.3, "moment_of_the_cell_μB": 0.96, "largest_move_of_a_slab_atom_Å": 0.13, "wavenumbers_cm-1": "334i 44 88 96 118 157 162 173 199 219 232 322 341 363 367 379 384 435 444 463 470 508 702 770 802 1462 1503 1743 3398 3488", "structure_Å": "Mo1 0.00 0.00 1.77; F2 0.13 1.75 3.75; F3 1.55 1.32 1.73; F4 -1.50 -1.43 1.80; F5 1.49 -1.43 1.89; F6 -1.58 1.33 1.84; N7 -0.15 -0.58 3.86; H8 -0.02 0.56 4.13; H9 -1.05 -0.99 4.13; H10 0.61 -1.20 4.17; Mo(s) -1.48 -1.47 -0.27; Mo(s) 1.50 1.46 -0.32; Mo(s) -1.45 1.45 -0.21; Mo(s) 1.41 -1.45 -0.19"}}, "notes": ["Mo(NH2)(HF)F4* has no energy, as it relaxed to MoF3* + NH2* + HF* + F*.", "Past the top further bonds part, to give Mo(NH2)F4* + HF*, so the path doesn't end at the equation's products, and any backward rate follows only from detailed balance."], "doubts": ["Some of these results are doubtful; see the notes after them."], "notes_on_the_results": {"doubts": ["The top has a moment in r²SCAN+rVV10 that differs from rev-vdW-DF2's by over 2 μB, so that energy may include the slab's own magnetism."]}, "run_times": ["a search for a fragment's poses with the learned potential PET-MAD (118 atoms): 2,645 s on 16 vCPUs (Intel Xeon).", "a search for a step's saddles with the learned potential PET-MAD (118 atoms): 4,604 s on 16 vCPUs (Intel Xeon).", "rev-vdW-DF2 search for a saddle and its ends in our DFT code, with the learned potential PET-MAD choosing the steps, 2 runs (118 atoms): 737 to 3,620 s each on 16 vCPUs (AMD EPYC, Intel Xeon).", "rev-vdW-DF2 relaxation of a slab in our DFT code (108 atoms): 56 s on 16 vCPUs (AMD EPYC).", "rev-vdW-DF2 single point on a slab in our DFT code, with a search for lower electronic states, 2 runs (108 atoms): 31 to 1,487 s each on 16 vCPUs (AMD EPYC, Intel Xeon).", "r²SCAN+rVV10 single point on a slab in our DFT code, with a search for lower electronic states (108 atoms): 227 s on 16 vCPUs (AMD EPYC).", "optB88-vdW single point on a slab in our DFT code, with a search for lower electronic states (108 atoms): 95 s on 16 vCPUs (Intel Xeon).", "RPBE single point on a slab in our DFT code, with a search for lower electronic states (108 atoms): 122 s on 16 vCPUs (Intel Xeon).", "searches for saddles and their ends with a learned potential, and not DFT (118 atoms): 26 s on one shared H100.", "rev-vdW-DF2 single point on a slab in our DFT code, with a search for lower electronic states (118 atoms): 274 s on 32 vCPUs (AMD EPYC).", "r²SCAN+rVV10 single point on a slab in our DFT code, with a search for lower electronic states (118 atoms): 835 s on 32 vCPUs (AMD EPYC).", "optB88-vdW single point on a slab in our DFT code, with a search for lower electronic states (118 atoms): 177 s on 32 vCPUs (AMD EPYC).", "RPBE single point on a slab in our DFT code, with a search for lower electronic states (118 atoms): 644 s on 32 vCPUs (Intel Xeon).", "rev-vdW-DF2 force constants of an adsorbate by finite differences in our DFT code, 2 runs (118 atoms): 956 to 1,186 s each on 16 vCPUs (AMD EPYC)."]}